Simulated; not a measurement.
{"step": "CH* + O* → OH* + C*", "face": "Rh(100)", "about": "Part of a network of reactions for the thermal atomic layer deposition of Rh on itself. The slab was cut from the crystal at rev-vdW-DF2's lattice (a = 3.811 Å), and is 7.6 Å thick, with its lowest 60% of atoms held. In rev-vdW-DF2 its surface energy is 14% above that of the lowest face that was tried, (111). In rev-vdW-DF2's tests of this slab with Cl, CO and an adatom, a finer k-mesh than the energies' moved an energy of adsorption by up to 0.01 eV (0.6%), a wider cell (where the site was the same) by 0.007 eV (0.4%), and more held layers by 0.02 eV (1.1%), where the percentages are of those energies' mean size.", "method": "Plane-wave PAW DFT in our DFT code. rev-vdW-DF2 made the structures and vibrations, from starts that learned potentials proposed, and r²SCAN+rVV10, optB88-vdW and RPBE are single points on those structures. optB88-vdW is close kin to rev-vdW-DF2, so their agreement shows little, and RPBE has no dispersion, so it binds large fragments too weakly. A star marks what is adsorbed. Each fragment is alone in its cell on a clean face, where a film that grows is crowded and rough. Energies are electronic, with no zero-point energy unless they say so. The slab is Rh80, with its lowest 48 atoms held, in a cell of 1.16 nm² by 22.5 Å, with a dipole correction. Its k-mesh is 2×2 shifted for structures and 3×3 for energies, which are extrapolated from a Gaussian smearing of 0.2 eV. Each energy had a search for lower electronic states. rev-vdW-DF2's also tested for a magnet, and the other methods have spin only where it found one. Wavenumbers are with the slab held still, so by the reduced mass the stretch of a bond to one of its atoms is too low, by up to about half where that atom is much the lighter. Reactants and products are each at their lowest found, and apart, from runs that aren't among those timed here. Atoms count as bonded within 1.22 times the sum of their covalent radii plus 0.1 Å, and hollows of different stacking aren't told apart.", "search": "The learned potential PET-MAD began 18 scans and 40 guesses with the bonds half made, and refined the lowest, which it also tried at 24 other places. Another learned potential climbed from 32 copies of the lowest tops. DFT tried 1 of the lowest paths, and a lower one may exist. Moves between sites and conformers are taken to be faster than the step. One calculator jumped between all these structures, which is the likely cause of any warning on its trajectory's energy.", "known_errors": ["Against 15 barriers of small molecules on Ru, Rh, Ir and NiAl, derived from measurements (three are those of functionals that match molecular beams, one of them RPBE), the mean absolute error was 0.41 eV (46% of the mean size) in rev-vdW-DF2, 0.50 (55%) in r²SCAN+rVV10, 0.35 (39%) in optB88-vdW and 0.16 (18%) in RPBE. On average rev-vdW-DF2 put the 7 from the gas 0.56 eV (77%) too low, the 5 splittings on the surface 0.29 eV (31%) too low and the 3 recombinations 0.28 eV (22%) too high. In rev-vdW-DF2, 29 differences between them of over 0.2 eV (0.87 on average) were 58% off, and 86% had the right sign. So rev-vdW-DF2 missed our pass mark (0.2 eV and 25%, with differences under 50% off and 85% right in sign). RPBE met it. Trends between faces are barely tested. No measured case had a halogen, a precursor or a large ligand, or was on Mo or a silicide.", "A random 162 steps were searched again on PET-MAD alone, about three times as hard and from another seed. In rev-vdW-DF2 its top was over 0.1 eV lower (about 14% of a typical barrier) in 24, and that much higher in 11. Only 10 of the lower ones were converged saddles that lead to the products, and those were at most 0.5 eV lower.", "As a test of the program alone, VASP made r²SCAN+rVV10 single points on the same structures for 1099 steps of smaller fragments without spin. Its barriers differed from our DFT code's by a mean 0.004 eV (0.6% of their mean size), and by at most 0.03."], "outcome": "The top is a saddle that was converged on DFT's forces, with a negative curvature along its mode. DFT relaxations from its two sides gave the structures before and after it. Those could stop at 0.05 eV/Å, so either may be a shelf and no true minimum.", "top_above_the_reactants_eV": {"rev-vdW-DF2": 1.77, "r²SCAN+rVV10": 1.89, "optB88-vdW": 1.72, "RPBE": 1.7, "range": "0.19 eV, 11% of their mean size (0.17 eV without RPBE)"}, "reaction_energy_eV": {"rev-vdW-DF2": -0.23, "r²SCAN+rVV10": -0.28, "optB88-vdW": -0.2, "RPBE": -0.28, "range": "0.08 eV, 32% of their mean size (0.08 eV without RPBE)", "signs": "agree"}, "rates": {"about": "By transition-state theory, at kT/h over the highest in free energy of the top and the two sides, with no tunnelling, diffusion or count of equivalent paths. Where two fragments meet, a constant is per site, and is to be multiplied by both coverages. The adsorbate's atoms vibrate harmonically on a rigid slab, with imaginary modes and those under 50 cm⁻¹ raised to that, which understates the entropy of what is loosely bound.", "°C": [200, 300, 400], "forward": {"rev-vdW-DF2_zero_point_change_to_the_top_eV": -0.07, "rev-vdW-DF2_prefactor_over_the_top_at_300_°C_per_s": "3.1e+12", "log10_rate_constant_per_s": {"rev-vdW-DF2": [-5.6, -2.5, -0.3], "r²SCAN+rVV10": [-7.0, -3.6, -1.2], "optB88-vdW": [-5.0, -2.0, 0.2], "RPBE": [-4.8, -1.8, 0.3], "range": [2.2, 1.8, 1.5], "range_without_RPBE": [2.0, 1.6, 1.4]}}, "backward": {"rev-vdW-DF2_zero_point_change_to_the_top_eV": -0.12, "rev-vdW-DF2_prefactor_over_the_top_at_300_°C_per_s": "3.0e+12", "log10_rate_constant_per_s": {"rev-vdW-DF2": [-7.6, -4.1, -1.6], "r²SCAN+rVV10": [-9.4, -5.6, -2.9], "optB88-vdW": [-6.6, -3.3, -0.9], "RPBE": [-7.2, -3.8, -1.4], "range": [2.8, 2.3, 2.0], "range_without_RPBE": [2.8, 2.3, 2.0]}}}, "in_rev-vdW-DF2": {"apart": {"CH*": "C to 4 Rh", "O*": "O to 4 Rh", "C*": "C to 5 Rh", "OH*": "O to 2 Rh"}, "along_the_path": {"before": {"eV_against_the_top_on_the_structures_mesh": -1.62, "parting_C1–H2_Å": 1.11, "forming_H2–O3_Å": 4.27, "bonded": "C to 4 Rh; O to 2 Rh"}, "top": {"eV_against_the_top_on_the_structures_mesh": 0.0, "parting_C1–H2_Å": 1.28, "forming_H2–O3_Å": 1.32, "bonded": "C to 2 Rh; O to 2 Rh"}, "after": {"eV_against_the_top_on_the_structures_mesh": -1.95, "parting_C1–H2_Å": 3.78, "forming_H2–O3_Å": 0.98, "bonded": "C to 5 Rh; O to 2 Rh"}}, "at_the_top": {"bonds_to_the_slab_Å": {"C1–Rh(s)": [1.85, 1.85], "O3–Rh(s)": [1.98, 1.98]}, "own_bonds_Å": {"C1–H2": 1.28}, "bader_charge_e": -0.8, "bader_charges_e": {"C1": -0.39, "H2": 0.37, "O3": -0.78}, "work_function_eV": {"clean": 5.37, "with_it": 5.5}, "d_band_centre_of_the_bonded_atoms_when_clean_eV": -1.69, "largest_move_of_a_slab_atom_Å": 0.15, "wavenumbers_cm-1": "1335i 213 359 464 478 534 623 938 1521", "structure_Å": "C1 0.00 0.00 1.32; H2 1.15 0.00 1.90; O3 2.40 0.00 1.49; Rh(s) -0.29 -1.40 0.14; Rh(s) -0.29 1.40 0.14; Rh(s) 2.47 -1.40 0.10; Rh(s) 2.47 1.40 0.10"}}, "run_times": ["a search for a fragment's poses with the learned potential PET-MAD (82 atoms): 137 s on 16 vCPUs (Intel Xeon).", "a search for a step's saddles with the learned potential PET-MAD (83 atoms): 2,074 s on 16 vCPUs (Intel Xeon).", "rev-vdW-DF2 search for a saddle and its ends in our DFT code, with the learned potential PET-MAD choosing the steps (83 atoms): 1,686 s on 16 vCPUs (Intel Xeon).", "rev-vdW-DF2 relaxation of a slab in our DFT code (80 atoms): 67 s on 16 vCPUs (Intel Xeon).", "rev-vdW-DF2 single point on a slab in our DFT code, with a search for lower electronic states, 3 runs (80 to 83 atoms): 26 to 712 s each on 16 vCPUs (AMD EPYC, Intel Xeon).", "r²SCAN+rVV10 single point on a slab in our DFT code, with a search for lower electronic states, 2 runs (80 to 83 atoms): 165 to 309 s each on 16 vCPUs (AMD EPYC, Intel Xeon).", "optB88-vdW single point on a slab in our DFT code, with a search for lower electronic states, 2 runs (80 to 83 atoms): 64 to 98 s each on 16 vCPUs (AMD EPYC, Intel Xeon).", "RPBE single point on a slab in our DFT code, with a search for lower electronic states, 2 runs (80 to 83 atoms): 41 to 125 s each on 16 vCPUs (Intel Xeon).", "searches for saddles and their ends with a learned potential, and not DFT (83 atoms): 14 s on one shared H100.", "rev-vdW-DF2 force constants of an adsorbate by finite differences in our DFT code (83 atoms): 446 s on 16 vCPUs (AMD EPYC)."]}